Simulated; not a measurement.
{"material": "amorphous La₀.₈Si₀.₂O₀.₉₇N₀.₄₂ on monolayer MoS₂", "family": "amorphous insulators on monolayer channels", "design": {"channel": "MoS2", "host": "La", "guest": "Si", "share": 0.2, "nitrogen": 0.3}, "what": "one periodic stack of amorphous La₀.₈Si₀.₂O₀.₉₇N₀.₄₂ and monolayer MoS₂, with two interfaces", "formula": "La36Mo12H8N20O46S24Si9", "method": "A stack is periodic, with one perfect trigonal prismatic sheet of 12 formula units between the two faces of a film of the insulator. The film was melted and quenched alone by the learned potential PET-MAD, with every mass set to 25 u, and four hydrogens on each face, which extra anions balance (two H₂O in an oxide). Restraints kept it within 21 Å, the anions apart, and each hydrogen on an anion near its face. That potential, with D3's dispersion, laid the sheet on the film and set the stack's height. Then r²SCAN+rVV10 relaxed its atoms for up to about eight steps at Γ, and r²SCAN at one other k-point lined up the sheet and the film's middle by the potentials at their atoms. The insulator's edges are medians over 6 cells of the glass alone, which PET-MAD quenched and r²SCAN relaxed. They are from PBE0 with 1/ε∞ of exact exchange, in one snapshot of PET-MAD's zero-point and 300 K vibrations. The sheet is cut from the 2H crystal, as r²SCAN+rVV10 relaxes that. Its edges are the free sheet's in HSE06, each moved as spin–orbit coupling moves r²SCAN's. The code is our DFT code, but for the crystal, the spin–orbit shifts and the glass's ε∞, which are VASP's.", "check_against_measurements": {"summary": "This method failed its check, against 20 barriers for holes by photoemission on MoS₂ and WS₂ of one or more layers. A change of insulator was 1.31 eV off (root mean square), where 0.5 was allowed and predicting no change gives 1.28. The values were 1.0 eV off, and the worst, one each of TiO₂ and ZnO, 2.5 eV. Three changes of channel on silica were 0.95 eV off, against 0.57. Six conduction edges by internal photoemission were from 0.4 eV too low to 1.4 eV too high. These figures are from before hydrogen was tethered to the anions in the melt. The channel's gap, which the barrier for electrons subtracts, is unchecked, as are the density, the permittivity and the bonds.", "properties": {}}, "caveats": ["The barriers rest on the dipoles of the film's faces, which the potential and the assumed amount of hydrogen set, and the standard errors leave that out. The potential feels no long-range field, and nothing keeps a film unpolarised. So a stack's barriers are for the film's middle, between faces whose own can differ by 2 eV. An insulator that is grown on a sheet may meet it quite differently, and its screening of the sheet's gap isn't included.", "A stack has a gap if r²SCAN gives it over 0.3 eV at its one k-point. The others are averaged in, and the mean is unsound if they are the majority.", "By our own rule, a cell is partly crystallised if its cations' strongest Bragg peak is over half a perfect crystal's. Glassy ones have 0.15 to 0.4 of it, and some lie between.", "The hybrid's gaps of these glasses can miss those of real films by about 2 eV either way. Silica's is 9.9 eV against a measured 8.9 (Afanas'ev and Stesmans, 2000).", "The quick quench leaves defects in some films, such as molecules of water, or silicon with under four anions."], "this_stack": {"electron_barrier_ev": null, "hole_barrier_ev": null, "r2scan_gap_at_one_k_point_ev": 0.105}, "mean_of_all_stacks": {"electron_barrier_ev": null, "hole_barrier_ev": null, "percent_with_a_gap": 6.667}, "partly_crystallised": false, "strongest_bragg_peak_of_the_cations": 0.29, "closest_pair_across_without_hydrogen": {"atoms": "S–O", "angstrom": 2.95}, "hydrogens_on_no_anion": 0, "oxygens_with_two_or_more_hydrogens": 0, "silicons_with_under_four_anions": 0, "quench_ps": 15.3, "structure_from_learned_potential": {"lattice_angstrom": [[11.0, 0.0, 0.0], [-5.5, 9.526, 0.0], [0.0, 0.0, 25.612]], "sites_fractional": [["Mo", 0.1455, 0.6373, 0.0668], ["S", 0.8135, 0.3045, 0.0049], ["S", 0.8156, 0.3017, 0.1242], ["Mo", 0.3112, 0.9699, 0.0659], ["S", 0.9793, 0.6383, 0.0063], ["S", 0.9796, 0.6365, 0.1287], ["Mo", 0.1464, 0.1386, 0.0675], ["S", 0.8087, 0.8003, 0.0087], ["S", 0.8108, 0.804, 0.1299], ["Mo", 0.3106, 0.4693, 0.0677], ["S", 0.9797, 0.1357, 0.0072], ["S", 0.9797, 0.1395, 0.1279], ["Mo", 0.4763, 0.8029, 0.0664], ["S", 0.1476, 0.4719, 0.0055], ["S", 0.1448, 0.4715, 0.1279], ["Mo", 0.4782, 0.3051, 0.0674], ["S", 0.1416, 0.9697, 0.0067], ["S", 0.144, 0.9703, 0.1268], ["Mo", 0.6443, 0.636, 0.0691], ["S", 0.3114, 0.3039, 0.0068], ["S", 0.312, 0.3042, 0.1291], ["Mo", 0.8108, 0.9699, 0.068], ["S", 0.4782, 0.6353, 0.0073], ["S", 0.4767, 0.6383, 0.1285], ["Mo", 0.6449, 0.1372, 0.0652], ["S", 0.311, 0.8031, 0.0055], ["S", 0.3122, 0.805, 0.1274], ["Mo", 0.8131, 0.4712, 0.0667], ["S", 0.4781, 0.1395, 0.0054], ["S", 0.4785, 0.1366, 0.1257], ["Mo", 0.9764, 0.8014, 0.0681], ["S", 0.6449, 0.4721, 0.0069], ["S", 0.6464, 0.4708, 0.1284], ["Mo", 0.9819, 0.3052, 0.0659], ["S", 0.645, 0.969, 0.0057], ["S", 0.6401, 0.9702, 0.1258], ["O", 0.6246, 0.9441, 0.7438], ["O", 0.0181, 0.785, 0.8145], ["La", 0.5009, 0.0041, 0.8261], ["O", 0.1032, 0.2857, 0.5664], ["La", 0.8305, 0.9928, 0.4174], ["La", 0.9433, 0.3479, 0.5212], ["La", 0.6072, 0.374, 0.4821], ["N", 0.6165, 0.4331, 0.3803], ["N", 0.6422, 0.8508, 0.3584], ["O", 0.407, 0.432, 0.6211], ["N", 0.7568, 0.0328, 0.24], ["N", 0.2694, 0.6175, 0.696], ["La", 0.1582, 0.036, 0.8204], ["Si", 0.4589, 0.2894, 0.3665], ["N", 0.6902, 0.3039, 0.2246], ["La", 0.5285, 0.6119, 0.389], ["O", 0.7985, 0.125, 0.5752], ["O", 0.8456, 0.7982, 0.6097], ["O", 0.3894, 0.9774, 0.5743], ["La", 0.2164, 0.1869, 0.275], ["O", 0.8253, 0.6415, 0.503], ["La", 0.3202, 0.4268, 0.5303], ["N", 0.4001, 0.2062, 0.5303], ["N", 0.9775, 0.4223, 0.7662], ["N", 0.2994, 0.985, 0.8855], ["O", 0.8504, 0.4233, 0.3231], ["O", 0.7408, 0.3614, 0.5514], ["Si", 0.848, 0.1874, 0.6345], ["La", 0.1907, 0.0299, 0.4187], ["La", 0.1326, 0.687, 0.7514], ["N", 0.737, 0.8527, 0.5141], ["La", 0.1445, 0.3754, 0.3841], ["O", 0.7321, 0.1129, 0.461], ["N", 0.0445, 0.1733, 0.8424], ["Si", 0.8554, 0.3547, 0.8193], ["O", 0.2154, 0.0126, 0.7235], ["La", 0.2751, 0.7402, 0.6192], ["Si", 0.2863, 0.0327, 0.5458], ["O", 0.8669, 0.6951, 0.3044], ["La", 0.111, 0.8203, 0.2967], ["N", 0.0806, 0.0073, 0.3266], ["O", 0.8798, 0.6624, 0.731], ["O", 0.0425, 0.0914, 0.4644], ["La", 0.4673, 0.6957, 0.7536], ["O", 0.5576, 0.61, 0.2844], ["La", 0.9722, 0.0339, 0.553], ["N", 0.5368, 0.5479, 0.7117], ["O", 0.1434, 0.3594, 0.2811], ["La", 0.1673, 0.4046, 0.8236], ["Si", 0.721, 0.7045, 0.4867], ["La", 0.6781, 0.4742, 0.2838], ["O", 0.8726, 0.4322, 0.4447], ["La", 0.4393, 0.8758, 0.3656], ["O", 0.1511, 0.2844, 0.7444], ["N", 0.9557, 0.3942, 0.8752], ["O", 0.6213, 0.9023, 0.8715], ["Si", 0.8764, 0.751, 0.782], ["La", 0.8908, 0.6067, 0.5853], ["N", 0.1377, 0.79, 0.3882], ["O", 0.0673, 0.7196, 0.6547], ["La", 0.8933, 0.2689, 0.2731], ["Si", 0.3859, 0.1186, 0.7277], ["O", 0.9077, 0.2034, 0.3597], ["La", 0.1984, 0.6978, 0.4699], ["O", 0.5453, 0.8756, 0.6459], ["O", 0.0815, 0.5974, 0.5503], ["La", 0.8939, 0.1169, 0.7581], ["N", 0.7636, 0.1747, 0.8183], ["O", 0.4291, 0.8334, 0.4559], ["La", 0.1757, 0.3794, 0.6672], ["La", 0.3401, 0.5964, 0.2698], ["O", 0.7765, 0.7477, 0.4243], ["La", 0.8084, 0.4161, 0.71], ["N", 0.4141, 0.1592, 0.7915], ["O", 0.1617, 0.0079, 0.5885], ["La", 0.6007, 0.7012, 0.6118], ["Si", 0.5833, 0.9962, 0.6908], ["N", 0.7088, 0.1588, 0.6724], ["O", 0.9147, 0.908, 0.7588], ["O", 0.7271, 0.6771, 0.8125], ["La", 0.5246, 0.0297, 0.2393], ["O", 0.3313, 0.7732, 0.7989], ["O", 0.3176, 0.3014, 0.3803], ["La", 0.6303, 0.719, 0.8867], ["La", 0.7649, 0.8473, 0.2881], ["O", 0.8654, 0.8987, 0.898], ["La", 0.537, 0.4191, 0.7898], ["O", 0.6603, 0.4741, 0.6333], ["O", 0.9426, 0.3606, 0.6363], ["O", 0.3528, 0.8155, 0.2768], ["O", 0.2767, 0.0186, 0.2364], ["O", 0.4295, 0.5346, 0.8308], ["N", 0.4722, 0.2663, 0.6898], ["O", 0.9386, 0.1179, 0.6586], ["O", 0.5993, 0.0918, 0.3188], ["O", 0.4471, 0.2634, 0.303], ["O", 0.4409, 0.0084, 0.7032], ["O", 0.1668, 0.4578, 0.4692], ["La", 0.555, 0.2147, 0.6059], ["N", 0.5547, 0.5587, 0.4873], ["La", 0.5817, 0.9417, 0.5216], ["O", 0.4078, 0.671, 0.5641], ["La", 0.8532, 0.1206, 0.8942], ["O", 0.4479, 0.1581, 0.401], ["La", 0.8893, 0.6184, 0.3965], ["La", 0.0181, 0.9009, 0.6722], ["O", 0.2067, 0.9221, 0.4977], ["N", 0.3185, 0.6008, 0.358], ["O", 0.7453, 0.4104, 0.802], ["La", 0.7231, 0.2433, 0.3876], ["Si", 0.5118, 0.4278, 0.6671], ["H", 0.6109, 0.2826, 0.1988], ["H", 0.7905, 0.0331, 0.2029], ["H", 0.7727, 0.3677, 0.201], ["H", 0.2483, 0.9942, 0.2003], ["H", 0.2471, 0.8928, 0.9056], ["H", 0.9726, 0.474, 0.8995], ["H", 0.3375, 0.0607, 0.9138], ["H", 0.9342, 0.8816, 0.914]]}, "structure_after_r2scan": {"lattice_angstrom": [[11.0, 0.0, 0.0], [-5.5, 9.526, 0.0], [0.0, 0.0, 25.612]], "sites_fractional": [["Mo", 0.1197, 0.5707, 0.0609], ["S", 0.7869, 0.2383, 0.0004], ["S", 0.7888, 0.2374, 0.1213], ["Mo", 0.287, 0.9033, 0.0612], ["S", 0.9534, 0.5715, 1.0], ["S", 0.9535, 0.5697, 0.1225], ["Mo", 0.122, 0.0715, 0.062], ["S", 0.7867, 0.7381, 0.0013], ["S", 0.7856, 0.7361, 0.1233], ["Mo", 0.2857, 0.4034, 0.0608], ["S", 0.9551, 0.0696, 0.0023], ["S", 0.9557, 0.0722, 0.1232], ["Mo", 0.4527, 0.7378, 0.0611], ["S", 0.1197, 0.4041, 0.9994], ["S", 0.1205, 0.4047, 0.1222], ["Mo", 0.453, 0.238, 0.0606], ["S", 0.1191, 0.903, 0.0009], ["S", 0.1199, 0.9026, 0.1222], ["Mo", 0.6192, 0.5722, 0.0611], ["S", 0.2859, 0.2365, 0.9997], ["S", 0.2882, 0.2396, 0.1223], ["Mo", 0.7871, 0.9041, 0.0627], ["S", 0.4525, 0.5711, 0.9998], ["S", 0.4515, 0.5707, 0.1221], ["Mo", 0.6215, 0.0702, 0.0614], ["S", 0.2863, 0.7378, 0.9998], ["S", 0.2864, 0.7368, 0.1223], ["Mo", 0.7875, 0.4052, 0.0609], ["S", 0.4548, 0.0703, 0.0006], ["S", 0.4546, 0.0719, 0.1214], ["Mo", 0.9523, 0.736, 0.0619], ["S", 0.6201, 0.4056, 0.9996], ["S", 0.6186, 0.4063, 0.12], ["Mo", 0.9548, 0.238, 0.0612], ["S", 0.623, 0.9041, 0.0007], ["S", 0.6179, 0.9026, 0.1226], ["O", 0.6346, 0.9654, 0.7505], ["O", 0.0247, 0.8164, 0.8229], ["La", 0.5064, 0.0239, 0.8273], ["O", 0.1107, 0.3001, 0.5699], ["La", 0.8408, 0.0112, 0.4194], ["La", 0.9566, 0.3615, 0.524], ["La", 0.603, 0.3852, 0.4841], ["N", 0.6307, 0.4543, 0.3813], ["N", 0.6425, 0.8691, 0.3603], ["O", 0.4133, 0.4527, 0.6231], ["N", 0.7403, 0.0423, 0.2366], ["N", 0.2709, 0.6295, 0.6998], ["La", 0.1688, 0.0708, 0.8173], ["Si", 0.474, 0.3097, 0.367], ["N", 0.7132, 0.3323, 0.2211], ["La", 0.5309, 0.6276, 0.3913], ["O", 0.8022, 0.1376, 0.5792], ["O", 0.8526, 0.8121, 0.6104], ["O", 0.3973, 0.9926, 0.5777], ["La", 0.2292, 0.2221, 0.2831], ["O", 0.8408, 0.6626, 0.4992], ["La", 0.329, 0.4436, 0.5339], ["N", 0.4046, 0.2195, 0.5325], ["N", 0.9824, 0.4268, 0.767], ["N", 0.2993, 0.0066, 0.885], ["O", 0.8633, 0.4475, 0.3229], ["O", 0.75, 0.3779, 0.5485], ["Si", 0.8571, 0.2026, 0.6378], ["La", 0.205, 0.0557, 0.4246], ["La", 0.1448, 0.7126, 0.7558], ["N", 0.7496, 0.8719, 0.5142], ["La", 0.1421, 0.4016, 0.3889], ["O", 0.7461, 0.1364, 0.4636], ["N", 0.048, 0.1945, 0.8472], ["Si", 0.8624, 0.3744, 0.8201], ["O", 0.2227, 0.0181, 0.7251], ["La", 0.2782, 0.7548, 0.6219], ["Si", 0.2919, 0.0472, 0.5508], ["O", 0.8726, 0.7216, 0.3049], ["La", 0.1202, 0.853, 0.3001], ["N", 0.0948, 0.0395, 0.3321], ["O", 0.8954, 0.6916, 0.7373], ["O", 0.0521, 0.1164, 0.467], ["La", 0.4764, 0.7138, 0.7512], ["O", 0.5574, 0.625, 0.2866], ["La", 0.9817, 0.0483, 0.5553], ["N", 0.5484, 0.5619, 0.7124], ["O", 0.1456, 0.3871, 0.2809], ["La", 0.1768, 0.4278, 0.8239], ["Si", 0.7308, 0.7225, 0.4866], ["La", 0.6931, 0.4977, 0.2856], ["O", 0.937, 0.4678, 0.4389], ["La", 0.4485, 0.904, 0.37], ["O", 0.1687, 0.2946, 0.75], ["N", 0.9644, 0.4258, 0.8762], ["O", 0.6184, 0.9281, 0.8789], ["Si", 0.8859, 0.778, 0.7879], ["La", 0.8961, 0.6225, 0.5835], ["N", 0.1494, 0.8202, 0.3896], ["O", 0.0602, 0.7195, 0.6576], ["La", 0.8917, 0.2805, 0.2761], ["Si", 0.3928, 0.1341, 0.7278], ["O", 0.914, 0.2204, 0.3614], ["La", 0.2017, 0.7118, 0.4724], ["O", 0.5537, 0.8855, 0.6545], ["O", 0.0904, 0.6123, 0.5525], ["La", 0.8962, 0.1389, 0.7603], ["N", 0.767, 0.1947, 0.8246], ["O", 0.4345, 0.8554, 0.4584], ["La", 0.1838, 0.391, 0.6713], ["La", 0.3405, 0.6249, 0.2746], ["O", 0.7779, 0.7641, 0.4235], ["La", 0.8348, 0.4509, 0.7079], ["N", 0.4231, 0.1833, 0.791], ["O", 0.1689, 0.0213, 0.5941], ["La", 0.6082, 0.7159, 0.6132], ["Si", 0.5942, 0.0139, 0.6961], ["N", 0.7213, 0.1758, 0.6776], ["O", 0.922, 0.9327, 0.7629], ["O", 0.734, 0.7005, 0.8168], ["La", 0.5222, 0.0701, 0.2464], ["O", 0.3394, 0.787, 0.8016], ["O", 0.3341, 0.3279, 0.3782], ["La", 0.6198, 0.737, 0.887], ["La", 0.7566, 0.8633, 0.2895], ["O", 0.8574, 0.9091, 0.9039], ["La", 0.5491, 0.4398, 0.7901], ["O", 0.666, 0.4859, 0.6325], ["O", 0.9499, 0.376, 0.6368], ["O", 0.3558, 0.8516, 0.2802], ["O", 0.2728, 0.054, 0.233], ["O", 0.4359, 0.5548, 0.8314], ["N", 0.4712, 0.2742, 0.6863], ["O", 0.9505, 0.1367, 0.6624], ["O", 0.6245, 0.1265, 0.3214], ["O", 0.4642, 0.274, 0.3038], ["O", 0.451, 0.0235, 0.7078], ["O", 0.1903, 0.479, 0.4731], ["La", 0.5722, 0.2283, 0.6074], ["N", 0.5649, 0.5763, 0.4896], ["La", 0.5895, 0.9564, 0.5236], ["O", 0.4173, 0.6958, 0.5666], ["La", 0.8581, 0.1394, 0.8969], ["O", 0.4605, 0.1806, 0.404], ["La", 0.9005, 0.6404, 0.3988], ["La", 0.0179, 0.9098, 0.6761], ["O", 0.2069, 0.937, 0.5028], ["N", 0.3205, 0.6261, 0.3603], ["O", 0.7581, 0.4335, 0.8007], ["La", 0.7418, 0.2723, 0.3925], ["Si", 0.5182, 0.44, 0.6671], ["H", 0.6319, 0.3194, 0.198], ["H", 0.7787, 0.0408, 0.2002], ["H", 0.7958, 0.3942, 0.1971], ["H", 0.2307, 0.0148, 0.1996], ["H", 0.2328, 0.9106, 0.9007], ["H", 0.9898, 0.5193, 0.8931], ["H", 0.3347, 0.0741, 0.9159], ["H", 0.9275, 0.8843, 0.8947]]}, "definitions": "The barrier for holes is the channel's valence edge less the insulator's, and that for electrons is the insulator's conduction edge less the channel's. By our own rule, the glass's valence edge passes over one filled level for every 20 anions, which in oxides usually puts it 0.2 to 0.7 eV under the highest, and with nitrogen can put it further. Its conduction edge passes over up to as many empty levels that are spread over fewer than ten atoms.", "notes_on_the_results": {"why_null": "Most of this design's stacks have no gap, so charge can cross their interfaces and pin the line-up. The mean barriers are left null, as are those of each stack with no gap."}, "run_times": ["r²SCAN and HSE06 on the channel in our DFT code, 2 runs (3 to 12 atoms): 8 to 30 s each on 16 vCPUs (AMD EPYC, Intel Xeon).", "melt, quench and vibrations of the glass with PET-MAD, 6 runs (98 atoms): 1,778 to 2,466 s each on 4 vCPUs (AMD EPYC).", "r²SCAN relaxation of the glass in our DFT code, 6 runs (98 atoms): 191 to 949 s each on 16 vCPUs (AMD EPYC, Intel Xeon).", "levels of the glass in our DFT code, once with HSE06 and twice with dielectric-dependent PBE0, 6 runs (98 atoms): 305 to 619 s each on 16 vCPUs (AMD EPYC, Intel Xeon).", "melt and quench of the film with PET-MAD, 16 runs (119 atoms): 1,715 to 2,528 s each on 4 vCPUs (AMD EPYC).", "relaxation of the sheet on the film with PET-MAD and D3, 16 runs (155 atoms): 353 to 693 s each on 4 vCPUs (AMD EPYC).", "r²SCAN+rVV10 relaxation of the stack in our DFT code, 15 runs (155 atoms): 92 to 484 s each on 16 vCPUs (AMD EPYC, Intel Xeon).", "r²SCAN+rVV10 relaxation of the stack in our DFT code, with no result as it stopped with an error, 2 runs: 396 to 508 s each on 16 vCPUs (AMD EPYC)."]}